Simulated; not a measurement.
{"formula": "LaGaSi", "space_group": "Pmma", "property": "Bader charges", "method": {"name": "r²SCAN, with Bader's analysis of the density", "program": "our DFT code", "known_error": "In our tests on over 100 crystals, our DFT code's and VASP's mean charges of an element differed by 0.01 e in the median, and by about 0.3 e at most, in perchlorates, where our DFT code's match a calculation with all the electrons."}, "notes": ["A Bader charge is not an oxidation state: in a salt it's usually smaller, and in an alloy it also counts how the atoms share the space.", "Our own script averages the atoms' charges, and gives any maximum of the density on a bond between two like atoms of a non-metal or metalloid to those atoms.", "Electrons between the atoms, as in an electride, count as an atom's unless the density has a maximum there."], "caution": "The crystal's structure or ground state is in some doubt; see the notes after the results.", "values": {"mean_charges_e": {"La": 1.4, "Ga": -0.61, "Si": -0.79}, "mean_basin_volumes_Å3": {"La": 23.4, "Ga": 22.1, "Si": 22.2}}, "structure": {"cell": {"a": 4.241, "b": 4.457, "c": 7.159}, "sites": [["La", "2e", 0.25, 0, 0.2416], ["Ga", "2f", 0.25, 0.5, 0.584], ["Si", "2f", 0.25, 0.5, 0.9225]], "relaxed_in": "r²SCAN", "starting_structure": "a calculated one from the Alexandria database"}, "ground_state": {"method": "r²SCAN", "program": "our DFT code", "energy_above_hull_meV_per_atom": 13, "magnetic_order": "none"}, "notes_on_the_results": {"notes": ["The remaining notes are on the crystal's structure and ground state.", "The crystal lies 13 meV per atom above another structure of this formula, one from the Materials Project in space group I4_1md."]}, "run_times": {"this_property": ["Our DFT code, r²SCAN single point with Bader charges (6 atoms, 640 k-points): 36 s on 4 vCPUs (Intel Xeon)."]}}